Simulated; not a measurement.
{"material": "amorphous Si₈₄Al₁₆ oxide", "family": "silicate glasses and oxynitrides", "design": {"base": "Si", "second": "Al", "second_percent": 16, "third": null, "third_percent": 0, "fourth": null, "fourth_percent": 0, "nitrogen": 0}, "nominal_atomic_percent": {"Al": 5.48, "O": 65.75, "Si": 28.77}, "method": "The learned potential PET-MAD-S 1.6 cooled 6 melts of about 101 atoms (starting temperature 4300 to 4500 K) at 94 to 99 K/ps, with its pressure corrected to DFT's, to 45% of their starting temperature, and then to 300 K in a few ps. r²SCAN+rVV10 then relaxed each glass's atoms and volume at 0 K. Springs kept the hot anions from pairing. So fast a quench leaves more disorder than a real glass has, and the composition may really crystallise or unmix. VASP then calculated the cells in r²SCAN+rVV10 at one k-point, without spin. A cell counts as relaxed if no force is over 0.15 eV/Å. A learned potential proposes how the ions follow a strain or a field, and directions in which it slides are pinned. That can leave one cell's modulus a fifth too high. The moduli are Voigt's averages, an upper bound. Neighbours are counted within 1.32 times the cation's usual distance to its three nearest anions, and their means are over the cations. The mean bond length averages each kind of bond's median. The formation energy is from the elements' crystals and molecules, whose runs had their own cutoff and k-meshes, with no correction. The electrons' responses are plain r²SCAN's. The spectrum is of independent electrons on a finer mesh, with the empty bands raised by HSE06's shift. Tauc's line is fitted where α is 30,000 to 200,000 per cm, and no gap is given where it ends well below the cells' lowest transitions. The index is at 633 nm, from ε∞ in a finite field, with that spectrum's dispersion.", "check_against_measurements": {"summary": "Against measurements on dense films and bulk glasses of oxides and oxynitrides, this method's mean error, and its root-mean-square error in a change, were: density 1% low and 5% (45 cases); Young's modulus 18% low and 21% (29 cases); index 1% high and 3% (34 cases); dielectric constant κ 3% low and 37% (76 cases); Tauc gap 13% low and 23% (31 cases, and 1 with no value). Over amorphous materials of all sorts, they were 1% high and 2% for 50 bond lengths, and 1% high and 13% for 53 coordination numbers. No formation energy or thermal conductivity was compared.", "properties": {"density": {"bar": "met", "least_change_taken_as_resolved": "12%"}, "Young's modulus": {"bar": "missed, with an error in a change of 21% (23% among films), against a bar of 11% and 64% for predicting no change", "least_change_taken_as_resolved": "26%"}, "refractive index": {"bar": "missed, with an error in a change of 4.1% among films, against a bar of 3.5% and 19% for predicting no change", "least_change_taken_as_resolved": "7%"}, "dielectric constant κ": {"bar": "missed, with an error in a change of 37% (45% among films), against a bar of 15% and 90% for predicting no change", "least_change_taken_as_resolved": "57%"}, "Tauc gap": {"bar": "missed, with an error in a change of 23%, against a bar of 9% and 39% for predicting no change", "least_change_taken_as_resolved": "26%"}, "mean bond length": {"bar": "missed, with an error in a change of 2.7% among films, against a bar of 2% and 22% for predicting no change", "least_change_taken_as_resolved": "4%"}, "mean coordination number": {"bar": "missed, with an error in a change of 13% (15% among films), against a bar of 10% and 69% for predicting no change", "least_change_taken_as_resolved": "17%"}}}, "density_g_per_cm3": {"mean": 2.311, "standard_error": 0.027, "cells": 6}, "youngs_modulus_gpa": {"mean": 69.15, "standard_error": 1.997, "cells": 6}, "refractive_index": {"mean": 1.489, "standard_error": 0.004, "cells": 4}, "static_dielectric_constant": {"mean": 4.293, "standard_error": 0.061, "cells": 4}, "tauc_gap_ev": {"mean": 7.084, "standard_error": 0.05, "cells": 4}, "mean_coordination": {"mean": 4.0, "standard_error": 0.011, "cells": 6}, "mean_bond_length_angstrom": {"mean": 1.639, "standard_error": 0.002, "cells": 6}, "formation_energy_ev_per_atom": {"mean": -2.974, "standard_error": 0.005, "cells": 6}, "reuss_lower_bound_on_youngs_modulus_gpa": 56.832, "neighbours": {"Al": {"O": {"number": 4.0, "median_distance_angstrom": 1.741}}, "O": {"Al": {"number": 0.343, "median_distance_angstrom": 1.741}, "Si": {"number": 1.743, "median_distance_angstrom": 1.619}}, "Si": {"O": {"number": 4.0, "median_distance_angstrom": 1.619}}}, "spectrum": {"note": "Near and below the gap it includes the defect states that so fast a quench leaves.", "photon_energy_ev": [6.1, 6.6, 7.1, 7.6, 8.1, 8.6, 9.1, 9.6, 10.1], "epsilon_2": [0.001, 0.005, 0.02, 0.06, 0.143, 0.292, 0.459, 0.678, 0.903]}, "notes_on_the_results": {"remarks": ["HSE06's highest filled and lowest empty levels at Γ, which may be a defect's, lie 6.00, 6.12, 6.07, 6.24 eV apart in the cells. It puts the six levels on each side of the gap 1.14 eV further apart, on average, than r²SCAN does.", "Tauc's line is fitted to the cells' mean r²SCAN spectrum of independent electrons, raised by that much, where α is 30,000 to 200,000 cm⁻¹. α first reaches 10,000 cm⁻¹ at 7.50 eV and 100,000 cm⁻¹ at 9.00 eV.", "The cells' own indices are 1.495, 1.492, 1.488, 1.479, and those cells' mean density is 2.315 g/cm³."]}, "run_times": ["melt and quench on the learned potential PET-MAD-S 1.6 (with VASP's single points, to correct its pressure), 3 runs (97 to 102 atoms): 5,120 to 5,776 s each on 4 vCPUs (AMD EPYC).", "r²SCAN+rVV10 relaxation in VASP, 6 runs (97 to 102 atoms): 259 to 537 s each on 16 vCPUs (AMD EPYC).", "r²SCAN response to a field in VASP, 4 runs (97 to 102 atoms): 745 to 1,587 s each on 16 vCPUs (AMD EPYC, Intel Xeon).", "r²SCAN+rVV10 force constants in VASP, 4 runs (97 to 102 atoms): 397 to 521 s each on 16 vCPUs (AMD EPYC).", "r²SCAN+rVV10 elastic constants in VASP, 6 runs (97 to 102 atoms): 585 to 1,030 s each on 16 vCPUs (AMD EPYC, Intel Xeon).", "HSE06 levels in VASP, 4 runs (97 to 102 atoms): 81 to 176 s each on 16 vCPUs (AMD EPYC, Intel Xeon).", "r²SCAN optical spectrum in VASP, 4 runs (97 to 102 atoms): 371 to 447 s each on 16 vCPUs (AMD EPYC, Intel Xeon).", "melt and quench on the learned potential PET-MAD-S 1.6, 3 runs (102 atoms): 3,906 to 7,763 s each on 4 vCPUs (AMD EPYC, Intel Xeon).", "r²SCAN response to a field in VASP (again, by damped steps, as the Born charges had missed their sum rule), 3 runs (97 to 102 atoms): 1,373 to 1,522 s each on 16 vCPUs (AMD EPYC)."]}